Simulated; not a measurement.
{"formula": "MnFeCo6", "space_group": "Amm2", "property": "magnetic ground state among collinear orders", "method": {"name": "r²SCAN", "program": "dft", "known_error": "On metals of V to Ni other than oxides and halides in our tests, it told rightly whether a magnet has a net moment or is an antiferromagnet in 82 of 96, made strong magnets' net moments 14% too large on average, and gave moments to 13 of 22 that have no magnetic order. Its competing phases and elements may have used one too. Put on one zero, their energies agreed within 0.13 meV per atom in nine of ten, but about one magnetic run in fifty ended in another state."}, "notes": ["The moments are spins alone, and a site's is that within a sphere whose radius is about 0.4 of its atom's shortest bond.", "A label such as Co1 counts that element's sites, in the structure's order.", "Moments that are too large can reverse the polarisation's sign, as they do in iron.", "r²SCAN puts the magnetic metals Cr, Fe and Co too low in energy beside many of their compounds, so one that has been made can seem unstable, most of all where that element is among its competing phases.", "In our tests r²SCAN made most magnetic metals' net moments too large, a few by over half. A weak moment can be several times too large, and even a large one may not be real."], "caution": "Some of these results are doubtful; see the notes after them.", "values": {"magnetic_order": "ferromagnetic", "kind_of_order_is_decided_in_this_method": true, "net_moment_μB_per_formula_unit": 17.69, "magnetisation_T": 2.27, "site_moments_μB": {"Mn": 3.37, "Fe": 3.0, "Co1": 2.13, "Co2": 2.1, "Co3": 1.98, "Co4": 1.98}, "spin_polarisation_at_fermi_level_percent": -59, "list_of_orders": [{"order": "parallel spins", "energy_meV_per_magnetic_atom": 0}, {"order": "spins opposed in all of the Co2–Co4 pairs at 2.43 Å, none of the Co1–Co4 pairs at 2.43 Å, none of the Co3–Mn pairs at 2.45 Å and none of the Co4–Fe pairs at 2.45 Å", "energy_meV_per_magnetic_atom": 140}, {"order": "spins opposed in none of the Co2–Co4 pairs at 2.43 Å, all of the Co1–Co4 pairs at 2.43 Å, none of the Co3–Mn pairs at 2.45 Å and none of the Co4–Fe pairs at 2.45 Å", "energy_meV_per_magnetic_atom": 151}, {"order": "Fe and Co opposed to Mn (spins opposed in none of the Co2–Co4 pairs at 2.43 Å, none of the Co1–Co4 pairs at 2.43 Å, all of the Co3–Mn pairs at 2.45 Å and none of the Co4–Fe pairs at 2.45 Å)", "energy_meV_per_magnetic_atom": 177}, {"order": "Co opposed to Mn and Fe (spins opposed in none of the Co2–Co4 pairs at 2.43 Å, none of the Co1–Co4 pairs at 2.43 Å, all of the Co3–Mn pairs at 2.45 Å and all of the Co4–Fe pairs at 2.45 Å)", "energy_meV_per_magnetic_atom": 371}]}, "structure": {"cell": {"a": 4.004, "b": 5.676, "c": 7.995}, "sites": [["Mn", "2a", 0, 0, 0], ["Fe", "2b", 0.5, 0, 0.2492], ["Co", "2a", 0, 0, 0.5029], ["Co", "2b", 0.5, 0, 0.7514], ["Co", "4d", 0, 0.2493, 0.25], ["Co", "4e", 0.5, 0.2436, 0.5016]], "relaxed_in": "r²SCAN", "starting_structure": "a calculated one from the Alexandria database"}, "ground_state": {"method": "r²SCAN", "program": "dft", "energy_above_hull_meV_per_atom": 10}, "notes_on_the_results": {"notes": ["By their coarse meshes of k-points, the list's energies can be several meV off.", "The polarisation is averaged over about 0.1 eV, and is negative since it favours the minority spin.", "This is the lowest state found from 45 collinear starts. The list's distances and energies, per Mn or Fe or Co atom, are from rougher runs with fewer k-points, on the structure relaxed from parallel spins. The list leaves out further states, from +202 up."]}}